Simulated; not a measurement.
{"material": "amorphous SiO₂/largely crystalline HfO₂ with an oxide layer of 50% Sc and 50% Y", "family": "dipole layers between amorphous silica and largely crystalline hafnia", "design": {"dopant": "Y", "codopant": "Sc", "share": 50}, "added_cations_1e14_per_cm2": {"Sc": 3.63, "Y": 3.63}, "method": "Learned potentials made this structure. NEP89 quenched the two films, and PET-MAD relaxed them, and then, with every mass set to 25 u, melted the middle of the stack at 5000 K, held it at 3200 K for 4.5 ps, cooled it to 1400 K in 9 ps and then to 100 K, and relaxed it. r²SCAN at 500 eV (PAW, Γ point, dipole correction) then relaxed it for up to 12 steps, towards 0.12 eV/Å. Atoms tagged 0 stayed where the potentials put them, and those tagged 2 moved as one body. The undoped stacks' and crystalline oxides' values were calculated beforehand in the DFT code, with the same PAW files. A threshold shift is the vacuum step of a blank, which is the same stack with a layer of HfO₂, less this stack's.", "check_against_measurements": "This method missed its check: for six elements, differences between mean shifts were 0.32 V off, where 0.25 was allowed and predicting no change gives 0.44. That supports a large change's direction, and not its size. The other quantities are unchecked. Measured with Sc alone, in other stacks: −0.05 V for a whole film of its oxide, with fixed charge taken out (Adachi et al., ECS Transactions 11(4), 157, 2007). Measured with Y alone, in other stacks: −0.14 V for 0.1 nm of its oxide, and −0.22 V for 0.7 nm (Zheng et al., IEEE Transactions on Electron Devices, 2022).", "limits": "There is no silicon channel, gate metal or fixed charge, and the layer was put at the interface by hand. The potentials have no explicit long-range electrostatics. PET-MAD's energies favour large dipoles more than r²SCAN's do, so it probably exaggerates differences between layers. The slab's free faces can set its gap. The melt's height is fixed by an assumed volume for each oxide, which the added thickness mostly repeats.", "note": "This is one small glass. Its step scatters from glass to glass by 0.6 to 1.2 V, depending on the layer, so only the mean of many is a prediction. A state's shares are as the DFT code divides it among the atoms, and another division would give other shares.", "zero_of_the_shifts": "The blank only adds HfO₂ to HfO₂, which should shift nothing, yet its vacuum step lies 0.26 ± 0.05 V from that of the stack with no layer, for an unknown cause. So the zero of these shifts is unsure by about that much, and those from the blank were mostly more negative than the measured ones.", "threshold_shift_of_all_cells_V": {"mean": -0.287, "standard_error": 0.081, "cells": 128, "mean_from_the_stack_with_no_layer": -0.023}, "r2SCAN": {"vacuum_step_hafnia_less_silica_eV": -2.763, "slab_gap_eV": 3.404, "highest_filled_state_shares": {"O": 0.95, "Si": 0.03, "Hf": 0.0, "Sc": 0.02, "Y": 0.0}, "lowest_empty_state_shares": {"O": 0.39, "Si": 0.0, "Hf": 0.61, "Sc": 0.0, "Y": 0.0}, "threshold_shift_V": 1.345, "largest_force_left_eV_per_angstrom": 0.091, "dopants": {"Sc": {"effective_coordination_number": 4.6, "oxygen_bond_angstrom": 2.078, "share_of_its_oxygens_on_Si": 0.72, "share_of_its_oxygens_on_Hf": 0.28}, "Y": {"effective_coordination_number": 5.0, "oxygen_bond_angstrom": 2.264, "share_of_its_oxygens_on_Si": 0.61, "share_of_its_oxygens_on_Hf": 0.44}}, "Si_O_Si_bridges": 39, "oxygens_on_one_Si": 19, "O_O_bonds": 0}, "structure_from_the_learned_potentials": {"cell_angstrom": [10.5, 10.5, 29.0], "elements": "O O O O O O Si O O O O O Si Si O O Si O O Si O O Si Si O O O Si O Si Si O O O O O Si O O O Si O O Si Si Si O Si Si Si Si Si O O Si Si O O O O O Si O O Si O O O O O O O Hf O Hf Hf O Hf Hf Hf O Hf O O O O O O O Hf Hf O Hf Hf O O O O Hf O O O Hf O O O O Hf O O O O O Hf O O O Hf Hf Hf O Hf O O O Hf Hf O O O O O O O O O O Hf Hf O O O Hf O Sc O Sc O O Y O O Y O Y Y O O O Sc O O O Sc", "tags": "11011101000011110100001111110101011001101010001011111001111110011000000121112121222212212121211121221121211211122111211112222122112212222121112211111111111111111111", "positions_angstrom": [[7.38, 6.902, 13.981], [5.041, 2.429, 12.628], [5.738, 10.232, 6.309], [8.665, 7.846, 16.067], [2.584, 3.089, 14.723], [4.519, 2.77, 9.736], [6.43, 6.566, 7.538], [3.936, 4.839, 13.292], [1.25, 0.537, 7.422], [0.655, 1.933, 5.302], [3.642, 8.702, 6.748], [6.142, 5.999, 9.059], [8.474, 6.469, 15.187], [6.808, 5.849, 10.554], [10.067, 1.249, 9.055], [7.059, 1.588, 14.195], [0.728, 7.141, 7.939], [2.19, 1.751, 9.496], [9.621, 7.134, 5.392], [8.644, 1.46, 8.277], [10.139, 5.967, 7.696], [3.02, 0.403, 5.629], [10.163, 8.55, 16.118], [2.588, 4.588, 14.117], [7.451, 2.819, 11.904], [9.89, 3.056, 11.215], [0.994, 7.898, 13.367], [0.901, 6.49, 14.265], [0.461, 9.756, 5.197], [7.591, 8.039, 12.649], [0.999, 1.764, 8.459], [2.833, 5.519, 10.529], [2.16, 6.698, 7.286], [1.254, 7.4, 9.484], [8.105, 4.887, 10.428], [4.944, 6.432, 6.823], [1.363, 0.512, 5.806], [7.925, 2.496, 9.318], [10.095, 9.574, 14.888], [7.773, 0.113, 8.051], [3.789, 1.374, 9.482], [8.379, 9.39, 5.88], [9.804, 6.126, 14.385], [7.14, 9.61, 6.937], [4.124, 10.233, 6.687], [3.674, 7.267, 7.458], [8.152, 5.297, 16.254], [10.28, 2.947, 6.287], [2.757, 7.083, 10.164], [10.493, 9.243, 13.319], [3.776, 1.458, 12.282], [8.405, 3.3, 10.673], [1.239, 4.488, 16.742], [0.056, 8.493, 7.343], [9.87, 8.713, 5.89], [6.524, 2.763, 13.191], [2.61, 2.539, 12.047], [3.179, 8.053, 11.396], [6.488, 9.181, 12.996], [2.422, 6.04, 14.968], [1.183, 4.977, 13.353], [9.252, 5.818, 6.34], [8.962, 2.128, 6.825], [7.292, 7.273, 11.263], [0.416, 3.129, 16.414], [9.746, 4.379, 5.696], [3.961, 7.389, 9.053], [6.796, 8.162, 7.601], [7.65, 5.815, 6.745], [4.055, 0.388, 8.18], [0.745, 3.134, 7.602], [4.035, 0.519, 10.943], [5.106, 6.619, 22.273], [6.923, 6.872, 18.189], [5.128, 0.303, 18.288], [8.465, 5.533, 18.425], [5.106, 2.735, 23.746], [6.86, 8.273, 19.639], [3.356, 4.031, 23.376], [1.664, 0.141, 17.906], [1.606, 2.735, 23.749], [6.858, 9.282, 23.374], [10.356, 0.252, 21.988], [6.856, 2.781, 21.792], [5.024, 0.502, 16.171], [5.109, 7.987, 23.744], [5.106, 10.427, 23.798], [1.556, 9.292, 19.542], [3.354, 2.78, 21.791], [1.73, 5.512, 18.359], [3.356, 9.281, 23.374], [8.682, 9.281, 19.682], [6.854, 4.031, 23.376], [10.309, 2.668, 19.646], [5.159, 9.473, 19.928], [6.573, 4.35, 18.389], [3.356, 0.253, 21.984], [10.082, 2.988, 15.005], [8.604, 6.617, 22.274], [10.36, 8.032, 21.788], [3.231, 6.89, 17.994], [6.784, 9.553, 17.908], [10.357, 9.279, 23.375], [1.617, 1.589, 20.198], [3.358, 5.504, 21.987], [5.03, 6.044, 16.12], [3.345, 1.426, 18.173], [1.606, 6.617, 22.272], [8.508, 1.545, 20.12], [6.858, 1.631, 18.174], [10.336, 6.434, 18.318], [8.607, 7.986, 23.745], [8.606, 10.428, 23.803], [6.97, 2.887, 19.718], [3.616, 9.371, 17.968], [10.319, 9.207, 17.591], [10.357, 2.779, 21.794], [8.504, 0.292, 18.25], [10.378, 8.075, 19.622], [3.183, 2.777, 19.681], [5.092, 1.899, 20.064], [5.108, 1.368, 22.274], [3.358, 8.03, 21.79], [1.606, 5.177, 23.799], [5.106, 5.177, 23.801], [5.142, 5.785, 18.058], [1.606, 1.367, 22.276], [8.608, 2.736, 23.749], [8.565, 6.815, 20.13], [1.368, 3.989, 19.578], [8.603, 5.177, 23.802], [6.855, 5.503, 21.986], [1.669, 6.825, 20.125], [6.86, 8.032, 21.789], [1.606, 7.986, 23.743], [6.859, 0.255, 21.986], [1.607, 10.426, 23.802], [3.39, 8.239, 19.654], [10.355, 4.031, 23.378], [10.383, 0.97, 18.564], [5.056, 6.858, 19.999], [8.707, 4.081, 19.819], [8.608, 1.368, 22.277], [10.354, 5.503, 21.988], [3.175, 1.206, 15.449], [6.602, 4.041, 14.215], [5.403, 5.875, 14.134], [4.464, 7.871, 14.175], [0.862, 7.482, 15.87], [0.53, 2.391, 12.814], [1.35, 1.828, 16.652], [5.707, 5.277, 11.576], [8.008, 2.926, 15.8], [0.473, 0.147, 12.744], [6.832, 10.195, 15.194], [3.208, 7.976, 15.959], [3.704, 4.433, 18.654], [9.075, 8.652, 12.7], [3.643, 0.376, 13.504], [4.317, 9.012, 12.581], [8.368, 0.714, 16.309], [2.228, 10.04, 16.027], [9.668, 3.272, 17.568], [4.03, 4.175, 11.166]]}, "structure_after_r2SCAN": {"cell_angstrom": [10.5, 10.5, 29.0], "elements": "O O O O O O Si O O O O O Si Si O O Si O O Si O O Si Si O O O Si O Si Si O O O O O Si O O O Si O O Si Si Si O Si Si Si Si Si O O Si Si O O O O O Si O O Si O O O O O O O Hf O Hf Hf O Hf Hf Hf O Hf O O O O O O O Hf Hf O Hf Hf O O O O Hf O O O Hf O O O O Hf O O O O O Hf O O O Hf Hf Hf O Hf O O O Hf Hf O O O O O O O O O O Hf Hf O O O Hf O Sc O Sc O O Y O O Y O Y Y O O O Sc O O O Sc", "tags": "11011101000011110100001111110101011001101010001011111001111110011000000121112121222212212121211121221121211211122111211112222122112212222121112211111111111111111111", "positions_angstrom": [[7.17, 6.778, 13.765], [4.812, 2.376, 12.486], [5.738, 10.232, 6.309], [8.383, 7.626, 15.869], [2.413, 2.952, 14.663], [4.524, 2.703, 9.73], [6.43, 6.566, 7.538], [3.692, 4.706, 13.134], [1.25, 0.537, 7.422], [0.655, 1.933, 5.302], [3.642, 8.702, 6.748], [6.142, 5.999, 9.059], [8.22, 6.262, 14.965], [6.691, 5.8, 10.554], [10.063, 1.258, 9.06], [6.669, 1.401, 14.088], [0.728, 7.141, 7.939], [2.19, 1.765, 9.481], [9.621, 7.134, 5.392], [8.644, 1.46, 8.277], [10.139, 5.967, 7.696], [3.02, 0.403, 5.629], [9.876, 8.318, 15.928], [2.38, 4.42, 14.0], [7.292, 2.594, 11.82], [9.745, 2.984, 11.174], [0.83, 7.718, 13.26], [0.666, 6.287, 14.116], [0.461, 9.756, 5.197], [7.456, 7.968, 12.51], [0.999, 1.764, 8.459], [2.75, 5.443, 10.381], [2.16, 6.698, 7.286], [1.228, 7.415, 9.479], [7.951, 4.801, 10.545], [4.944, 6.432, 6.823], [1.363, 0.512, 5.806], [7.854, 2.488, 9.258], [9.878, 9.376, 14.739], [7.773, 0.113, 8.051], [3.765, 1.335, 9.463], [8.379, 9.39, 5.88], [9.56, 5.945, 14.177], [7.14, 9.61, 6.937], [4.124, 10.233, 6.687], [3.674, 7.267, 7.458], [7.862, 5.088, 16.017], [10.28, 2.947, 6.287], [2.718, 7.023, 10.106], [10.352, 9.08, 13.188], [3.558, 1.376, 12.226], [8.26, 3.214, 10.658], [0.807, 4.314, 16.44], [0.056, 8.493, 7.343], [9.87, 8.713, 5.89], [6.298, 2.606, 13.054], [2.386, 2.435, 11.992], [3.098, 7.916, 11.403], [6.366, 9.115, 12.854], [2.206, 5.889, 14.814], [0.96, 4.768, 13.25], [9.252, 5.818, 6.34], [8.962, 2.128, 6.825], [7.159, 7.26, 11.118], [0.008, 2.932, 16.19], [9.746, 4.379, 5.696], [3.961, 7.389, 9.053], [6.796, 8.162, 7.601], [7.65, 5.815, 6.745], [4.055, 0.388, 8.18], [0.745, 3.134, 7.602], [3.904, 0.432, 10.909], [4.686, 6.318, 21.988], [6.53, 6.608, 17.915], [4.732, 0.052, 18.081], [8.077, 5.268, 18.16], [4.685, 2.434, 23.461], [6.455, 7.985, 19.373], [2.935, 3.73, 23.091], [1.249, -0.074, 17.717], [1.186, 2.435, 23.464], [6.437, 8.982, 23.089], [9.936, -0.048, 21.703], [6.435, 2.481, 21.507], [4.658, 0.233, 16.015], [4.688, 7.687, 23.459], [4.685, 10.127, 23.513], [1.165, 9.021, 19.34], [2.934, 2.48, 21.506], [1.36, 5.288, 18.056], [2.936, 8.981, 23.089], [8.279, 8.991, 19.433], [6.433, 3.731, 23.091], [9.893, 2.432, 19.369], [4.758, 9.186, 19.704], [6.193, 4.069, 18.067], [2.936, -0.047, 21.699], [9.683, 2.754, 14.8], [8.184, 6.317, 21.989], [9.939, 7.731, 21.502], [2.881, 6.658, 17.71], [6.37, 9.289, 17.683], [9.936, 8.978, 23.09], [1.233, 1.308, 19.887], [2.937, 5.203, 21.702], [4.741, 5.797, 15.844], [2.983, 1.227, 17.848], [1.185, 6.317, 21.987], [8.078, 1.278, 19.856], [6.472, 1.392, 17.891], [9.938, 6.174, 18.078], [8.186, 7.686, 23.46], [8.185, 10.128, 23.518], [6.559, 2.631, 19.436], [3.2, 9.161, 17.772], [9.986, 8.958, 17.409], [9.937, 2.478, 21.509], [8.092, 0.016, 18.018], [9.983, 7.812, 19.352], [2.775, 2.532, 19.38], [4.68, 1.613, 19.786], [4.687, 1.068, 21.988], [2.937, 7.73, 21.504], [1.185, 4.876, 23.514], [4.685, 4.877, 23.516], [4.761, 5.518, 17.751], [1.186, 1.067, 21.991], [8.187, 2.436, 23.464], [8.147, 6.53, 19.867], [0.969, 3.721, 19.243], [8.182, 4.877, 23.517], [6.434, 5.203, 21.701], [1.28, 6.531, 19.846], [6.439, 7.732, 21.503], [1.185, 7.685, 23.458], [6.438, -0.045, 21.701], [1.187, 10.126, 23.516], [2.992, 7.96, 19.391], [9.935, 3.731, 23.093], [9.948, 0.729, 18.327], [4.661, 6.564, 19.738], [8.28, 3.812, 19.578], [8.188, 1.068, 21.992], [9.933, 5.203, 21.703], [2.851, 1.05, 15.378], [6.383, 3.897, 14.05], [5.196, 5.752, 13.857], [4.365, 7.875, 14.09], [0.577, 7.242, 15.738], [0.309, 2.221, 12.733], [0.942, 1.651, 16.488], [5.541, 5.292, 11.576], [7.603, 2.69, 15.664], [0.376, -0.024, 12.643], [6.436, 9.942, 15.023], [2.919, 7.869, 15.714], [3.303, 4.181, 18.364], [8.949, 8.522, 12.535], [3.466, 0.291, 13.439], [4.218, 9.0, 12.447], [8.03, 0.423, 16.096], [1.855, 9.876, 15.843], [9.272, 3.08, 17.355], [3.893, 4.09, 11.073]]}, "run_times": ["melt and quench of 2 cells with the learned potential PET-MAD, 64 runs (164 atoms): 2,066 to 5,312 s each on 4 vCPUs (AMD EPYC, Intel Xeon).", "r²SCAN relaxation, 128 runs (164 atoms): 88 to 698 s each on 16 vCPUs (AMD EPYC, Intel Xeon).", "HSE06 single point, 4 runs (164 atoms): 453 to 908 s each on 16 vCPUs (AMD EPYC, Intel Xeon)."]}